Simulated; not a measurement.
{"formula": "Al2Ge2O7", "space_group": "C2/c", "property": "Seebeck coefficient against doping and temperature", "of": {"carriers": "electrons"}, "method": {"name": "Boltzmann equation at a constant relaxation time, on r²SCAN's bands with spin–orbit coupling", "program": "The DFT code and BoltzTraP2 26.3.1", "known_error": "In our only tests with gaps over 1 eV in r²SCAN, on three oxides and TiCoSb, whose gaps reach 2.2 eV, it fell short of all 14 measured coefficients, typically by a third. Our checks add no k-points between the lines that a note describes, so a value can occasionally be off by several times what they show, above all where many bands cross near an edge, as in a supercell."}, "notes": ["Each mass is that of one parabolic band with as many electrons and the same conductivity or Seebeck coefficient.", "The values without an axis are for grains of all orientations side by side. In so low a symmetry the axes are the conductivity's principal ones, which are found anew at each doping and temperature.", "While one sign of carrier conducts, the coefficient depends on how the relaxation time changes with energy, and not on its length. The second set of values has scattering in proportion to the density of states, which in doped crystals missed measurements by more, nearly always falling short, and sometimes had the wrong sign.", "The highest power factor is sought among the dopings of 10¹⁷ to 10²¹ per cm³ that give the coefficient the carriers' own sign, and leave the Fermi level within 0.5 eV of the gap.", "Doping only moves the Fermi level in the static crystal's bands, which is crude at 10²¹ per cm³. Phonon drag and polarons are left out, and whether the crystal can be so doped or so heated isn't calculated.", "The remaining notes are on the crystal's structure and ground state.", "The gap in r²SCAN is typically 20 to 30% too narrow, by our tests."], "caution": "Some of these results are doubtful; see the notes after them.", "structure": {"cell": {"a": 7.159, "b": 7.741, "c": 9.715, "beta": 110.49}, "sites": [["Al", "8f", 0.1707, 0.0769, 0.4788], ["Ge", "8f", 0.2407, 0.2517, 0.7946], ["O", "4e", 0, 0.6659, 0.25], ["O", "8f", 0.1008, 0.0831, 0.1026], ["O", "8f", 0.2111, 0.2723, 0.3714], ["O", "8f", 0.2133, 0.4313, 0.1014]], "relaxed_in": "r²SCAN", "starting_structure": "a measured one from the Crystallography Open Database"}, "values": {"net_doping_per_cm3": [1e+18, 1e+19, 1e+20, 1e+21], "seebeck_coefficient_microvolt_per_K": {"300 K": [-377, -189, -57, null], "600 K": [-468, -273, -106, null], "900 K": [-521, -325, -146, null]}, "seebeck_coefficient_with_scattering_by_density_of_states_microvolt_per_K": {"300 K": [-332, -149, -35, null], "600 K": [-420, -227, -71, null], "900 K": [-471, -276, -103, null]}, "seebeck_coefficient_by_axis_microvolt_per_K": {"best conducting": {"300 K": [-377, -189, -57, null], "600 K": [-468, -273, -106, null], "900 K": [-521, -325, -146, null]}, "second": {"300 K": [-377, -189, -57, null], "600 K": [-468, -273, -107, null], "900 K": [-522, -326, -146, null]}, "third": {"300 K": [-377, -189, -57, null], "600 K": [-467, -273, -106, null], "900 K": [-521, -325, -145, null]}}, "conductivity_over_relaxation_time_1e18_per_ohm_m_s": {"300 K": [0.068, 0.68, 6.4, null], "600 K": [0.066, 0.66, 6.3, null], "900 K": [0.064, 0.64, 6.1, null]}, "conductivity_over_relaxation_time_by_axis_1e18_per_ohm_m_s": {"best conducting": {"300 K": [0.073, 0.72, 6.8, null], "600 K": [0.07, 0.7, 6.7, null], "900 K": [0.068, 0.68, 6.5, null]}, "second": {"300 K": [0.067, 0.67, 6.3, null], "600 K": [0.065, 0.65, 6.2, null], "900 K": [0.063, 0.63, 6.1, null]}, "third": {"300 K": [0.065, 0.65, 6.1, null], "600 K": [0.063, 0.63, 6.0, null], "900 K": [0.061, 0.61, 5.8, null]}}, "fermi_level_above_the_conduction_band_bottom_eV": {"300 K": [-0.05, 0.02, 0.18, null], "600 K": [-0.15, -0.02, 0.17, null], "900 K": [-0.28, -0.09, 0.15, null]}, "conductivity_mass_in_electron_masses": {"300 K": [0.41, 0.42, 0.44, null], "600 K": [0.43, 0.43, 0.45, null], "900 K": [0.44, 0.44, 0.46, null]}, "seebeck_mass_in_electron_masses": {"300 K": [0.4, 0.41, 0.41, null], "600 K": [0.41, 0.41, 0.42, null], "900 K": [0.41, 0.41, 0.42, null]}, "highest_power_factor_over_relaxation_time_1e10_W_per_m_K2_s": {"300 K": 2.6, "600 K": 7.3, "900 K": 13}, "doping_at_that_power_factor_per_cm3": {"300 K": 2e+19, "600 K": 6e+19, "900 K": 1e+20}, "seebeck_coefficient_at_that_power_factor_microvolt_per_K": {"300 K": -135, "600 K": -134, "900 K": -136}, "gap_of_these_bands_eV": 4.44}, "ground_state": {"method": "r²SCAN", "program": "dft", "energy_above_hull_meV_per_atom": 28, "magnetic_order": "none"}, "notes_on_the_results": {"notes": ["The bands have a gap of 4.44 eV, against a gap of 4.44 eV without spin–orbit coupling.", "Within 0.3 eV of their bottom, the conduction bands have minima at Γ (one valley).", "The sums count the calculated bands' states within 1.2 eV of the band edges, with BoltzTraP2's limit on the Fermi function's argument (fd._FD_XMAX) set to 60. For the second set, our script finds the mean squared velocity at each energy in bins of 0.005 meV, on up to eight randomly shifted k-meshes.", "BoltzTraP2 interpolated the bands from 700 k-points that symmetry leaves distinct, and misses further points near the edges by about 1 meV. The crystal's lattice planes lie up to 9.1 Å apart, so each k-point near a band edge was put on a line of 16 across the zone, at right angles to those planes. As a check, the sums were repeated with lines of half as many, and with a Fourier series that is smoother from one line to the next, each time with other random shifts. That changes the given tables of Seebeck coefficients and conductivities by 2% or less, with a coefficient's size taken as at least 86 μV/K and at most 500.", "A null Seebeck coefficient at one doping is where the Fermi level would lie over 0.5 eV beyond the gap, which wasn't calculated."]}, "run_times": {"this_property": ["r²SCAN+SOC single point with band energies, 6 runs (22 atoms, 45 k-points): from 71 s (bands at 46 k-points) to 9.8 min (bands at 192 k-points) on 16 vCPUs, summing to 27 min.", "BoltzTraP2, band interpolation and Boltzmann transport, 3 runs (22 atoms, 13 bands): from 21 s to 30 s (both of those: 700 irreducible k-points) on 4 vCPUs (AMD EPYC), summing to 78 s.", "BoltzTraP2, band interpolation and search for valleys (22 atoms, 13 bands, 130 irreducible k-points): 4 s on 4 vCPUs (AMD EPYC).", "Together these used 7.3 vCPU-hours."]}}